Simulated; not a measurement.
{"formula": "Ga2Se3", "space_group": "C2/m", "property": "refractive index and optical absorption", "method": {"name": "r²SCAN+rVV10 by independent particles, moved to HSE06's gap, without excitons, local fields, phonons or spin–orbit coupling", "program": "dft", "known_error": "In our tests on 54 crystals with direct gaps over 1.2 eV, it missed the refractive index measured below the gap by 3% on average, while Abbe numbers were about a quarter too high, and absorption near the edge was often only half the measured."}, "notes": ["Local fields would lower the index and the absorption most for light polarised perpendicular to its layers. In our tests on four layered semiconductors, that index less the one within the layers was 0.2 to 0.6 too high, so a large birefringence may be half the real one, and a small one many times too small or of the wrong sign.", "The onsets share the error of HSE06's gap. In our tests on 150 semiconductors to which it gave 1 to 4 eV, HSE06 missed the measured gap by 0.3 eV on average, and was up to about 1 eV too narrow in ionic ones.", "The remaining notes are on the crystal's structure and ground state.", "The gap in r²SCAN+rVV10 is typically 20 to 30% too narrow, by our tests."], "caution": "Some of these results are doubtful; see the notes after them.", "values": {"refractive_index_at_long_wavelengths": 2.66, "electronic_permittivity": 7.1, "refractive_index_at_589_nm": 2.94, "refractive_index_at_589_nm_by_polarisation": {"along a": 2.66, "along b": 3.03, "perpendicular to the ab plane": 3.1}, "birefringence_at_long_wavelengths": 0.298, "birefringence_at_589_nm": 0.44, "abbe_number": null, "onset_of_direct_absorption_at_1_per_μm_eV": 2.3, "onset_above_band_gap_eV": 0.33, "onset_of_direct_absorption_at_10_per_μm_eV": 3.03, "direct_absorption_at_589_nm_per_μm": 0.15, "efficiency_of_an_ideal_solar_cell_0.5_μm_thick_by_direct_absorption_percent": 14.7}, "measured": ["Measured on Ga2Se3 (phase not stated): electronic permittivity 8.9.", "Measured on Ga2Se3 (F-43m): refractive index 2.7 (Wemple-DiDomenico fit to the index from reflectance below the gap)."], "structure": {"cell": {"a": 13.476, "b": 3.69, "c": 10.163, "beta": 97.5}, "sites": [["Ga", "4i", 0.1668, 0, 0.414], ["Ga", "4i", 0.3253, 0, 0.9329], ["Se", "4i", 0.1393, 0, 0.9119], ["Se", "4i", 0.3479, 0, 0.4128], ["Se", "4i", 0.4089, 0, 0.7447]], "relaxed_in": "r²SCAN+rVV10", "starting_structure": "a calculated one from the Open Quantum Materials Database"}, "ground_state": {"method": "r²SCAN+rVV10", "program": "dft", "energy_above_hull_meV_per_atom": 91, "magnetic_order": "none"}, "notes_on_the_results": {"notes": ["Every transition is moved up by 0.42 eV, which makes the least direct gap 2.02 eV, as in HSE06. The band gap in HSE06 is 1.97 eV, and without phonons nothing is absorbed between the two.", "The transition across r²SCAN+rVV10's least direct gap, at Γ, is weak: its Kane energy 2|p|²/m is 0.15 eV, as a mean over polarisations. The first transition at that point whose mean Kane energy is 1 eV or more lies 0.37 eV higher.", "Some polarisation reaches 1 per μm at 2.17 eV, and at 2.69 eV all of them do, a spread of 0.52 eV.", "Up to 9 eV, the mean ε₂, smoothed, has peaks of 11 at 5.4 eV and 11 at 6.2 eV.", "Light of 589 nm lies above the direct gap, so the index there is the real part of a complex one, which we haven't tested and which can change fast with the wavelength. The mean index rises by 0.2415 from 656 to 486 nm, for an Abbe number of 8.0, which doesn't count, since the crystal absorbs at or near those wavelengths.", "Sunlight (AM1.5G) offers 15.2 mA/cm² above the band gap of 1.97 eV, of which a film 500 nm thick on a mirror, with no reflection at its front, absorbs 9.6. With only the radiative loss of a perfect absorber with that gap, a film's efficiency would be 14.7%.", "The remaining notes are on the crystal's structure and ground state.", "The crystal lies 91 meV per atom above another structure of this formula, a measured one (COD 2020137) in space group Cc."]}, "run_times": {"this_property": ["HSE06 single point with band energies (10 atoms, 48 k-points, bands at 3 k-points): 2.4 min on 16 vCPUs (AMD EPYC).", "r²SCAN+rVV10 single point with independent-particle optics, 2 runs (10 atoms, 80 k-points): 18 s (1 k-point for the optics, 18 empty bands) and 6.1 min (46 empty bands) on 4 vCPUs (AMD EPYC).", "Together these used 64 vCPU-minutes."]}}